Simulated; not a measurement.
{"formula": "Ba2Se3S", "space_group": "P1", "property": "phonon spectrum", "method": {"name": "harmonic phonons by finite displacements in r²SCAN+rVV10", "program": "The DFT code for the forces and phonopy 4.13 for the interpolation, with our own scripts for the force constants and sums", "known_error": "In our tests of r²SCAN on insulators without moments, the highest optical frequency at Γ, without any longitudinal shift, was typically 1.3% from the measured one (91 crystals) and the entropy at 298 K 1.2% (62), with nine in ten within about 6 and 4%, but one soft polar mode was 30% too low."}, "notes": ["The force constants are from frozen waves at 8 distinct wavevectors, on a superlattice that is at least 9 Å across.", "The LO–TO splitting is from Born charges and ε∞ found by perturbation theory with r²SCAN.", "The optical frequencies at Γ are without the shift of the longitudinal modes.", "On a superlattice under 10 Å across the displacements may be off by 5% or more, since it has few of the long waves on which they rest.", "The sums over the modes are given whether or not the crystal survives to each temperature, and leave out anharmonicity and thermal expansion.", "An instability between the calculated wavevectors could be missed, as could a weak one to a uniform strain.", "The Debye temperature is that of a Debye spectrum with the same mean frequency, and can lie far from the usual one, which rests on the sound waves.", "The dispersion's lines are in the reciprocal axes of the conventional cell, and run from Γ up to the wave that doubles the primitive cell. A point with * is interpolated, which is least sure for the lowest branches, and can make a real mode imaginary. At ζ = 0 the longitudinal modes have their shift for that direction. On a superlattice under 10 Å across, a low mode with * can be off by half or more, as one was in our test of HfVGe.", "Wavevectors q are in the reciprocal axes of the conventional cell.", "The remaining notes are on the crystal's structure and ground state.", "The gap in r²SCAN+rVV10 is typically 20 to 30% too narrow, by our tests."], "structure": {"cell": {"a": 4.877, "b": 5.402, "c": 8.501, "alpha": 85.95, "beta": 73.9, "gamma": 63.67}, "sites": [["Ba", "1a", 0, 0, 0], ["Ba", "1a", 0.2397, 0.4988, 0.4918], ["Se", "1a", 0.6194, 0.0321, 0.7171], ["Se", "1a", 0.6194, 0.4638, 0.7746], ["Se", "1a", 0.839, 0.5493, 0.2227], ["S", "1a", 0.3908, 0.9561, 0.2679]], "relaxed_in": "r²SCAN+rVV10", "starting_structure": "a calculated one from the Open Quantum Materials Database"}, "values": {"has_imaginary_modes": false, "highest_frequency_cm-1": 369, "optical_frequencies_at_gamma_cm-1": [55, 64, 72, 86, 108, 110, 114, 122, 126, 129, 133, 148, 155, 239, 356], "highest_longitudinal_frequency_at_gamma_cm-1": 358, "frequencies_at_zone_boundary_cm-1": {"q = (0, 0, 1/2)": [25, 27, 44, 52, 64, 70, 76, 90, 111, 118, 124, 127, 137, 147, 151, 178, 239, 356], "q = (0, 1/2, 0)": [34, 36, 70, 71, 78, 83, 91, 97, 102, 105, 117, 128, 134, 139, 153, 167, 255, 369], "q = (1/2, 1/2, 1/2)": [36, 55, 60, 65, 69, 77, 91, 96, 104, 112, 116, 127, 130, 133, 148, 154, 255, 356], "q = (1/2, 0, 0)": [37, 50, 59, 61, 67, 76, 90, 101, 106, 111, 119, 126, 128, 137, 149, 163, 239, 369], "q = (0, 1/2, 1/2)": [39, 46, 50, 62, 80, 87, 96, 100, 104, 111, 117, 128, 132, 136, 151, 168, 255, 369], "q = (1/2, 0, 1/2)": [46, 50, 54, 62, 65, 80, 90, 100, 106, 111, 118, 128, 129, 135, 148, 162, 239, 369], "q = (1/2, 1/2, 0)": [47, 52, 55, 64, 67, 78, 93, 98, 106, 109, 115, 124, 131, 135, 148, 155, 255, 356]}, "dispersion_cm-1": {"(ζ, 0, 0)": {"ζ = 0": [0, 0, 0, 59, 64, 73, 87, 108, 111, 116, 126, 129, 130, 141, 155, 162, 239, 357], "ζ = 1/8*": [15, 18, 32, 58, 66, 74, 87, 106, 109, 117, 122, 127, 133, 141, 155, 161, 239, 359], "ζ = 1/4*": [31, 35, 57, 59, 64, 75, 85, 102, 109, 114, 117, 127, 135, 139, 152, 161, 239, 363], "ζ = 3/8*": [45, 46, 50, 58, 71, 79, 89, 95, 108, 113, 118, 127, 131, 137, 149, 162, 239, 367], "ζ = 1/2": [37, 50, 59, 61, 67, 76, 90, 101, 106, 111, 119, 126, 128, 137, 149, 163, 239, 369]}, "(0, ζ, 0)": {"ζ = 0": [0, 0, 0, 55, 64, 74, 87, 108, 110, 117, 126, 127, 129, 139, 153, 155, 239, 357], "ζ = 1/8*": [11, 13, 33, 61, 67, 74, 87, 106, 110, 116, 121, 126, 132, 139, 153, 158, 241, 359], "ζ = 1/4*": [21, 25, 62, 68, 71, 76, 90, 100, 107, 110, 117, 124, 135, 138, 154, 162, 247, 363], "ζ = 3/8*": [30, 34, 69, 70, 76, 85, 92, 94, 102, 106, 117, 127, 134, 139, 153, 166, 252, 367], "ζ = 1/2": [34, 36, 70, 71, 78, 83, 91, 97, 102, 105, 117, 128, 134, 139, 153, 167, 255, 369]}, "(0, 0, ζ)": {"ζ = 0": [0, 0, 0, 55, 64, 72, 86, 108, 111, 119, 124, 127, 131, 142, 149, 181, 239, 356], "ζ = 1/8*": [7, 11, 17, 52, 66, 70, 87, 105, 110, 119, 123, 128, 133, 143, 149, 181, 239, 356], "ζ = 1/4*": [13, 21, 34, 46, 64, 71, 89, 95, 110, 118, 123, 128, 136, 145, 149, 180, 239, 356], "ζ = 3/8*": [20, 27, 43, 51, 57, 74, 82, 90, 111, 118, 124, 128, 137, 146, 151, 179, 239, 356], "ζ = 1/2": [25, 27, 44, 52, 64, 70, 76, 90, 111, 118, 124, 127, 137, 147, 151, 178, 239, 356]}}, "density_of_states": {"bin_width_cm-1": 20, "percent_of_modes": [1, 7, 10, 13, 12, 17, 17, 7, 4, 0, 0, 1, 4, 0, 0, 0, 0, 2, 3]}, "mean_frequency_cm-1": 121, "mean_frequency_by_element_cm-1": {"Ba": 87, "Se": 121, "S": 192}, "debye_temperature_of_the_mean_frequency_K": 233, "widest_gap_cm-1": 101, "branch_groups": [{"branches": 16, "range_cm-1": [0, 181], "kinetic_energy_percent": {"Se": 48, "Ba": 37, "S": 14}}, {"branches": 1, "range_cm-1": [239, 255], "kinetic_energy_percent": {"Se": 100}}, {"branches": 1, "range_cm-1": [356, 369], "kinetic_energy_percent": {"S": 73, "Se": 26}}], "zero_point_energy_meV_per_atom": 22.6, "vibrational_free_energy_meV_per_atom": {"50 K": 21, "100 K": 14, "200 K": -14, "298 K": -53, "600 K": -217, "1000 K": -495}, "vibrational_entropy_J_per_K_mol_atoms": {"50 K": 7.7, "100 K": 18.8, "200 K": 33.7, "298 K": 43.1, "600 K": 60.2, "1000 K": 72.8}, "isochoric_heat_capacity_J_per_K_mol_atoms": {"50 K": 12.2, "100 K": 19.3, "200 K": 23.0, "298 K": 24.0, "600 K": 24.7, "1000 K": 24.9}, "isochoric_specific_heat_at_298_K_J_per_g_K": 0.265, "mean_on_site_force_constant_N_per_m": {"Ba": 71, "Se": 91, "S": 89}, "rms_displacement_along_one_axis_at_298_K_Å": {"Ba": 0.125, "Se": 0.135, "S": 0.138}, "rms_displacement_along_one_axis_at_0_K_Å": {"Ba": 0.042, "Se": 0.049, "S": 0.061}, "rms_displacement_by_axis_at_298_K_Å": {"Ba": {"a": 0.128, "b": 0.129, "c": 0.119}, "Se": {"a": 0.139, "b": 0.129, "c": 0.139}, "S": {"a": 0.141, "b": 0.129, "c": 0.137}}}, "ground_state": {"method": "r²SCAN+rVV10", "program": "dft", "energy_above_hull_meV_per_atom": 24, "magnetic_order": "none"}, "notes_on_the_results": {"notes": ["The zone's boundary is listed only where a wave doubles the cell. The softest mode there has 58% of its kinetic energy on Ba and 34% on Se, and moves the atoms mostly along b."]}, "run_times": {"this_property": ["r²SCAN+rVV10 single point, 163 runs: from 5 s (6 atoms, 192 k-points) to 19 s (12 atoms, 96 k-points) on 16 vCPUs (AMD EPYC), summing to 38 min.", "r²SCAN DFPT permittivity and Born charges with their ground state (6 atoms, 140 k-points, 432-point k-mesh for the density and further k-points of its own for the field's response): 2.1 min on 16 vCPUs (AMD EPYC).", "phonopy, phonon spectrum and thermal properties from given force constants (6 atoms): 2 s on 4 vCPUs (Intel Xeon).", "phonopy, phonon density of states from given force constants (6 atoms): 2 s on 4 vCPUs (Intel Xeon).", "phonopy, phonon dispersion from given force constants (6 atoms): 3 s on 4 vCPUs (Intel Xeon).", "Together these used 11 vCPU-hours."]}}